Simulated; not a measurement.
{"formula": "BaAg3Si2", "space_group": "C2/m", "property": "optical response and colour of a metal", "method": {"name": "r²SCAN", "program": "dft", "known_error": "In our tests on 21 metals, its reflectance near 633 nm missed the measured one by 4 percentage points in the median, but by 19 to 28 in copper, TiN and AuAl₂, and in an earlier test by 38 in VN."}, "notes": ["The spectrum is that of independent particles, without local fields or spin–orbit coupling. The free electrons' damping isn't calculated, but taken as 0.1 eV. The transitions between bands are smeared by 0.1 eV, and their lifetimes, which would smooth peaks and dips, are left out.", "A reflectance is a flat surface's at normal incidence, and the colour is that of its mirror reflection in daylight. They and ε are means over polarisations. The film is free-standing and has that mean ε, and the sunlight is AM1.5G. The sphere is far smaller than the wavelength, and a value for a range is a mean over photon energy. The dip is the lowest clear local minimum from 390 to 750 nm, and its place is only rough.", "r²SCAN puts the filled d bands of Ag too high, so any transitions from them begin too low, in a true metal by some tenths of an eV.", "The lowest plasmon is taken as the first energy at which ε₁ rises through zero with an ε₂ under 2, or under 5 if that zero is sharp. The strongest peak of energy loss can lie far higher. Over 8 eV ε₁ often grazes zero, so the plasmon can be many eV wide, and another zero could have counted. Its energy hasn't been tested against measurement."], "structure": {"cell": {"a": 16.373, "b": 4.378, "c": 7.824, "beta": 113.06}, "sites": [["Ba", "4i", 0.1571, 0, 0.0743], ["Ag", "4i", 0.0354, 0, 0.3537], ["Ag", "4i", 0.3191, 0, 0.5627], ["Ag", "4i", 0.4065, 0, 0.3202], ["Si", "4i", 0.1805, 0, 0.6471], ["Si", "4i", 0.4838, 0, 0.8412]], "relaxed_in": "r²SCAN", "starting_structure": "a calculated one from the Alexandria database"}, "values": {"unscreened_plasma_energy_of_free_electrons_eV": 4.07, "least_unscreened_plasma_energy_over_polarisations_eV": 3.07, "polarisation_of_plasmon_and_onset": "in the direction in which the crystal conducts best", "lowest_plasmon_eV": 11.2, "interband_onset_eV": null, "reflectance_percent": {"450 nm": 39, "550 nm": 45, "633 nm": 51, "650 nm": 53}, "permittivity_at_633_nm": {"ε1": -2.6, "ε2": 11}, "dip_in_reflectance": {"wavelength_nm": 410, "reflectance_percent": 39}, "interband_ε2": {"0.5 eV": 36, "0.75 eV": 25, "1 eV": 24, "1.25 eV": 22, "1.5 eV": 17, "2 eV": 11, "3 eV": 9.6, "5 eV": 7.0}, "plasmonic_quality_−ε1/ε2_at_633_nm": 0.23, "colour_CIELAB": {"L*": 73, "a*": 3, "b*": 7, "C*": 8}, "sunlight_absorbed_by_an_opaque_piece_percent": 45, "daylight_through_a_10_nm_film_percent": 40, "width_of_hyperbolic_range_eV": 0.0, "absorption_of_a_small_sphere_in_water_um2_per_um3": {"400 to 700 nm": 23, "700 to 1350 nm": 7.2}, "mean_interband_ε2_from_800_to_2500_nm": 24}, "ground_state": {"method": "r²SCAN", "program": "dft", "energy_above_hull_meV_per_atom": 92, "magnetic_order": "none"}, "notes_on_the_results": {"notes": ["The free electrons' plasma energy is 4.07 eV (5.1 along b, 3.8 at 8° from a and 3.1 nearly perpendicular to the ab plane). The plasmon is given for light polarised in the direction in which the crystal conducts best. That polarisation's ε₁ first rises through zero at 2.56 eV, but with an ε₂ of 7.2 that is too damped to count as a plasmon. The lowest zero that is sharp, or has little loss, is the plasmon at 11.20 eV.", "For light polarised in the direction in which the crystal conducts best, the ε₂ of the transitions between bands is already over 1 at 0.3 eV, the lowest energy that is looked at, so no onset is given. A clear window, in which it stays under 1 just above the plasmon, is looked for only where the plasmon lies under 5 eV.", "At 633 nm, by axis, ε is −5.5 + 10i at 29° from c, −3.9 + 10i along b and 1.5 + 13i at 52° from a. Depending on the polarisation, the reflectance runs from 45 to 56%, a contrast of 12 points by the unrounded values.", "The absorption of a small sphere of it in water has no strong, clear peak between 0.5 and 5 eV, but rises to 71 μm² per μm³ by 5 eV. The sphere's plasmon needs ε₁ near −3.5 and a small ε₂.", "From 1.13 eV to 2.92 eV, ε₁ is negative for one polarisation and positive for another, and that is the widest of several such stretches. But to count as hyperbolic it has to be larger in size than ε₂ in both, and no such range is 0.05 eV wide. Within that stretch it comes nearest at 1.36 eV, where ε is −11 + 16i along b and 3.7 + 16i at 46° from a."]}, "run_times": {"this_property": ["r²SCAN single point with independent-particle optics (12 atoms, 240 k-points, 60-point k-mesh for the optics, 161 bands, k·p interpolation between the k-points): 41 s on 16 vCPUs (AMD EPYC)."]}}